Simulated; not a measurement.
{"formula": "LaMn4O(BO3)3", "space_group": "Cm", "property": "electric field gradients and quadrupole couplings", "method": {"name": "r²SCAN+U (U = 1.7 eV on Mn)", "program": "dft", "known_error": "In our tests on 74 crystals, none a known magnet or with a U, 83 quadrupole couplings lay typically 10% from the measured ones, but small ones can be far off, and in four salts with nearly degenerate d orbitals Fe's Mössbauer splittings were mostly 1.6 to 3 times too large."}, "notes": ["The gradients are for atoms at rest. Vzz is the tensor's principal value of largest size. A coupling is the size of eQVzz/h, for the isotope's tabulated quadrupole moment Q (Stone, IAEA, INDC(NDS)-0833, 2021). A site's number counts its element's sites in the structure's order.", "The gradients are those of the magnetic state, whose order, uneven filling of the orbitals or slight distortion can give a site a gradient or an asymmetry that the structure's symmetry forbids. Where it makes a site's atoms differ, the largest is given. An NQR line leaves out the hyperfine field of that order, which would split it.", "The remaining notes are on the crystal's structure and ground state.", "In our tests on oxides of divalent Mn or Ni, the gap in r²SCAN with a U was mostly too narrow, by up to 1.8 eV.", "r²SCAN+U can choose the wrong magnetic order, or give one to a crystal that really has none."], "caution": "Some of these results are doubtful; see the notes after them.", "values": {"sites": {"La": {"Vzz_1e21_V_per_m2": 17.8, "asymmetry": 0.7, "isotope": "139La", "quadrupole_coupling_size_MHz": 88.7, "highest_NQR_line_MHz": 18.0}, "Mn1": {"Vzz_1e21_V_per_m2": -4.67, "asymmetry": 0.76, "isotope": "55Mn", "quadrupole_coupling_size_MHz": 37.3, "highest_NQR_line_MHz": 10.3}, "Mn2": {"Vzz_1e21_V_per_m2": 3.94, "asymmetry": 0.5, "isotope": "55Mn", "quadrupole_coupling_size_MHz": 31.4, "highest_NQR_line_MHz": 9.02}, "B1": {"Vzz_1e21_V_per_m2": 2.7, "asymmetry": 0.04, "Vzz_axis": "at 90° to its shortest bond (to O)", "isotope": "11B", "quadrupole_coupling_size_MHz": 2.65, "highest_NQR_line_MHz": 1.33}, "B2": {"Vzz_1e21_V_per_m2": 2.72, "asymmetry": 0.06, "Vzz_axis": "at 90° to its shortest bond (to O)", "isotope": "11B", "quadrupole_coupling_size_MHz": 2.67, "highest_NQR_line_MHz": 1.34}, "O1": {"Vzz_1e21_V_per_m2": 5.14, "asymmetry": 0.91, "isotope": "17O", "quadrupole_coupling_size_MHz": 3.18, "highest_NQR_line_MHz": 0.853}, "O2": {"Vzz_1e21_V_per_m2": -4.02, "asymmetry": 0.7, "isotope": "17O", "quadrupole_coupling_size_MHz": 2.49, "highest_NQR_line_MHz": 0.692}, "O3": {"Vzz_1e21_V_per_m2": -5.7, "asymmetry": 0.55, "isotope": "17O", "quadrupole_coupling_size_MHz": 3.53, "highest_NQR_line_MHz": 1.01}, "O4": {"Vzz_1e21_V_per_m2": -6.53, "asymmetry": 0.39, "isotope": "17O", "quadrupole_coupling_size_MHz": 4.04, "highest_NQR_line_MHz": 1.18}, "O5": {"Vzz_1e21_V_per_m2": -5.43, "asymmetry": 0.74, "isotope": "17O", "quadrupole_coupling_size_MHz": 3.36, "highest_NQR_line_MHz": 0.928}, "O6": {"Vzz_1e21_V_per_m2": -5.21, "asymmetry": 0.65, "isotope": "17O", "quadrupole_coupling_size_MHz": 3.23, "highest_NQR_line_MHz": 0.904}}}, "structure": {"cell": {"a": 7.816, "b": 15.512, "c": 3.447, "beta": 100.25}, "sites": [["La", "2a", -0.0022, 0, -0.0017], ["Mn", "4b", 0.1557, 0.3845, 0.3476], ["Mn", "4b", 0.2968, 0.1783, 0.6775], ["B", "2a", 0.3994, 0, 0.7248], ["B", "4b", 0.4762, 0.3011, 0.1058], ["O", "2a", 0.2223, 0, 0.6032], ["O", "2a", 0.799, 0, 0.4152], ["O", "4b", 0.129, 0.1532, 0.1115], ["O", "4b", 0.3212, 0.3353, 0.9133], ["O", "4b", 0.478, 0.2235, 0.2974], ["O", "4b", 0.4852, 0.0776, 0.7835]], "relaxed_in": "r²SCAN+U (U = 1.7 eV on Mn)", "starting_structure": "a calculated one from the Open Quantum Materials Database"}, "ground_state": {"method": "r²SCAN+U", "program": "dft", "energy_above_hull_meV_per_atom": 40, "magnetic_order": "antiferromagnetic"}, "notes_on_the_results": {"notes": ["By Löwdin's projections, B1's p orbital along the axis of Vzz holds 0.56 electrons, and the two across it 0.65 each on average; B2's p orbital along the axis of Vzz holds 0.58 electrons, and the two across it 0.65 each on average. These counts move charge from anions to cations, so they compare only between sites with like neighbours, and to about 0.03 electron. In our tests an imbalance of under 0.2 electron followed the gradient poorly.", "Where the asymmetry is near 1, Vzz's sign and axis say little."]}, "run_times": {"this_property": ["r²SCAN+U single point with electric field gradients (18 atoms, 192 k-points, spin-polarised): 64 s on 16 vCPUs (AMD EPYC).", "r²SCAN+U single point (18 atoms, 192 k-points, spin-polarised): 89 s on 16 vCPUs (AMD EPYC).", "Together these used 41 vCPU-minutes."]}}